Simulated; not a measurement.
{"formula": "Y2Mg3Fe2", "space_group": "Cmmm", "property": "magnetic ordering temperature, exchange couplings and magnons", "method": {"name": "r²SCAN linear response, with a classical Monte Carlo", "program": "The DFT code and UppASD 6.0.2"}, "notes": ["These values belong to the calculated collinear order, which may well not be the real one, and another order would have others.", "The spins are turned slightly, with all the electrons free to relax, and the energy is mapped on E = −Σ J e·e over pairs of unit vectors, so a positive J favours parallel spins.", "The Curie–Weiss temperature is much rougher than an ordering temperature, and can have the wrong sign where couplings compete.", "A coupling's neighbours are the number of such pairs that an atom of its first site has, on average.", "The remaining notes are on the crystal's structure and ground state.", "r²SCAN puts the magnetic metals Cr, Fe and Co too low in energy beside many of their compounds, so one that has been made can seem unstable, most of all where that element is among its competing phases.", "r²SCAN can give a metal moments that are too large, or that the real one lacks, and can choose the wrong order."], "caution": "Some of these results are doubtful; see the notes after them.", "structure": {"cell": {"a": 4.016, "b": 21.41, "c": 3.674}, "sites": [["Y", "4i", 0, 0.1721, 0], ["Mg", "2a", 0, 0, 0], ["Mg", "4j", 0, 0.4212, 0.5], ["Fe", "4j", 0, 0.2806, 0.5]], "relaxed_in": "r²SCAN", "starting_structure": "a calculated one from the Open Quantum Materials Database"}, "values": {"neel_temperature_K": 760, "mean_field_temperature_K": 1440, "curie_weiss_temperature_K": 1410, "model_keeps_the_order": true, "magnon_bandwidth_meV": 821, "fastest_magnon_speed_km_per_s": null, "mean_spins_with_what_they_induce_μB": {"Fe": 1.77}, "chief_couplings": [{"pair": "Fe–Fe", "distance_Å": 2.4, "neighbours": 2, "spins": "parallel", "J_meV": 131.7}, {"pair": "Fe–Fe", "distance_Å": 3.67, "neighbours": 2, "spins": "parallel", "J_meV": 37.7}, {"pair": "Fe–Fe", "distance_Å": 4.02, "neighbours": 2, "spins": "parallel", "J_meV": -6.1}, {"pair": "Fe–Fe", "distance_Å": 4.39, "neighbours": 4, "spins": "parallel", "J_meV": 2.3}, {"pair": "Fe–Fe", "distance_Å": 5.44, "neighbours": 4, "spins": "parallel", "J_meV": 2.3}, {"pair": "Fe–Fe", "distance_Å": 6.16, "neighbours": 2, "spins": "parallel", "J_meV": 7.1}, {"pair": "Fe–Fe", "distance_Å": 9.4, "neighbours": 1, "spins": "opposed", "J_meV": 7.6}, {"pair": "Fe–Fe", "distance_Å": 10.89, "neighbours": 4, "spins": "opposed", "J_meV": -2.0}, {"pair": "Fe–Fe", "distance_Å": 10.89, "neighbours": 4, "spins": "parallel", "J_meV": -0.3}]}, "ground_state": {"method": "r²SCAN", "program": "dft", "energy_above_hull_meV_per_atom": 113, "magnetic_order": "antiferromagnetic"}, "notes_on_the_results": {"notes": ["In this calculation it is a metal. The moment on Y (0.46 μB) counts as induced, and not as a spin. Induced moments are by Hirshfeld's partitioning.", "All of one atom's couplings add up to: Fe +372 meV. In such a sum each counts as positive where it favours this order. The model fades them out between 12 and 24 Å, and each sum is of the faded ones, though the chief couplings are given whole. In the model, parallel spins lie 3.6 meV per spin above this order, with the structure held.", "In the model this order is stable against every small turn, so no spiral, canting or other order lies lower.", "In one direction its order has next to no stiffness, since its layers or chains are hardly coupled or since couplings cancel, and a lone layer or chain of such spins never quite orders. So the Monte Carlo's figure is only an estimate: the temperature at which the order spreads across the finite sample that was simulated, or across one of its layers. Whether and where the real crystal orders would depend on its anisotropy and on quantum fluctuations, which are left out.", "The magnons are from linear spin-wave theory without anisotropy. The long waves' speed in the slowest direction couldn't be settled. The higher magnons would be broadened by the electrons' spin flips.", "The response is on a k-mesh of 336 points, with a smearing of 0.1 eV.", "A metal's distant couplings converge slowly. In our test on 142 metals of up to 16 atoms, by the force theorem, a k-mesh 1.5 times as fine, with the couplings faded out by 36 Å, changed the mean-field temperature by a median 1%. It changed those stiffnesses and magnon speeds that we would give as values by a median 3%, and one in ten by over 14%, and it reversed the order's stability against small turns in 9 of the metals.", "With all its spins parallel, the crystal lies 10 meV per spin above this order in r²SCAN, which is far more than in the model. The long magnons' speed rests on that energy, so the model's, 15 km/s, isn't given as a value."]}, "run_times": {"this_property": ["r²SCAN single point (14 atoms, 48 k-points, spin-polarised, light settings): 13 s on 4 vCPUs (Intel Xeon).", "r²SCAN single point with exchange couplings (14 atoms, 336 k-points, spin-polarised): 9.8 min on 16 vCPUs (Intel Xeon).", "UppASD, classical Heisenberg Monte Carlo temperature scan with the model's ground state and spin waves (4 spins and 1,468 couplings per cell, supercells of some thousands of spins): 11 min on 2 vCPUs (AMD EPYC).", "Together these used 3.0 vCPU-hours."]}}